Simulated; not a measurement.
{"formula": "Sr3(BO3)P", "space_group": "P6_3/mmc", "property": "point defect", "of": {"defect": "Tb on Sr's site", "site": ["Sr", "2b", 0, 0, 0.25]}, "method": {"name": "r²SCAN supercell at one k-point, searched from several starting structures in PBEsol, corrected for its size, and set against HSE06's band edges, with the 4f electrons of Tb held in the core, as many as Tb³⁺ has", "program": "VASP 6.6.1, with our DFT code for the band edges and the permittivity, and pydefect 0.10.1 for the correction", "known_error": "This sort of defect wasn't checked systematically, but donors' levels deeper than 0.1 eV were 0.4 eV from measured ones on average, and anion vacancies' 0.6 eV; any level at which the 4f shell of Tb gains or loses an electron is missing, and so is any charge that needs one; formation energies were 0.5 eV off for Schottky and Frenkel pairs, nearly all in halides, and a like calculation of neutral oxygen vacancies was 0.8 eV off."}, "notes": ["Charges from +1 to −1 were calculated, in a supercell of 64 atoms whose images lie 10.5 Å apart. There, at one mean-value k-point, away from Γ, VASP relaxed eleven defect structures with PBEsol, and then, with r²SCAN, the best at each charge that the defect held. A relaxation stops, often at its first step in the second functional, once it is predicted to gain under 4 meV more in the first or 8 meV in the second, and that gain is counted. One that runs out of steps may have up to 50 meV left. The size correction (after Kumagai and Oba) uses a static permittivity of 10.5 to 12.6 by axis. Of two sites it is on the one that is lowest at a charge of +1, by 0.35 eV in PBEsol. Its other charges were started only there, and on another site its levels may differ.", "Aligned by the mean electrostatic potential, HSE06's valence-band top lies 0.37 eV below r²SCAN's, and its conduction-band bottom 0.03 eV below r²SCAN's, whose gap is 2.57 eV with the supercell's settings. Unless it is said below, a deep level stays put while those edges move, so its depth changes by that edge's shift.", "The competing phases have Tb only as trivalent, so a real phase with another valence could raise the defect's least cost.", "The remaining notes are on the crystal's structure and ground state.", "The gap in r²SCAN is typically 20 to 30% too narrow, by our tests."], "caution": "Some of these results are doubtful; see the notes after them.", "values": {"host_band_gap_eV": 2.91, "stable_charges": [1, 0], "further_charges_may_be_stable": true, "transition_levels": [{"charges": "+1/0", "above_valence_band_eV": null, "below_conduction_band_eV": null}], "formation_energy_with_fermi_level_at_valence_band_top_eV": {"+1": -1.0, "0": null}, "formation_energy_with_fermi_level_in_mid_gap_eV": 0.45, "growth_for_these_energies": {"favours_the_defect": "most", "chemical_potentials_from_elements_at_0_K_eV": {"Tb": -2.47, "Sr": -1.5}, "in_equilibrium_with": ["solid SrB₆ from the Materials Project", "solid Sr₃(BO₃)₂ from the Materials Project", "solid Tb₂O₃ from the Materials Project", "solid TbP from the Materials Project"]}, "unpaired_electrons_outside_4f_shells": {"+1": 0, "0": 1}}, "structure": {"cell": {"a": 5.262, "c": 12.742}, "sites": [["Sr", "2b", 0, 0, 0.25], ["Sr", "4f", "1/3", "2/3", 0.6009], ["B", "2c", "1/3", "2/3", 0.25], ["P", "2a", 0, 0, 0], ["O", "6h", 0.4845, 0.969, 0.25]], "relaxed_in": "r²SCAN", "starting_structure": "a measured one from the Crystallography Open Database"}, "ground_state": {"method": "r²SCAN", "program": "our DFT code", "energy_above_hull_meV_per_atom": 0, "magnetic_order": "none"}, "notes_on_the_results": {"notes": ["It isn't known whether the defect can turn negative.", "At a charge of +1, it has 6 O at 2.53 Å, 3 B at 2.97 Å and 2 P at 3.03 Å, where Sr had 6 O at 2.63 Å, 3 B at 3.04 Å and 2 P at 3.19 Å. At a charge of 0 the defect has the localised electron. 54% of its orbital is on one Tb, with 6% on one Sr nearby. The Tb's 6 bonds to O, of 2.53 Å, change by between −0.01 and +0.07 Å, and its 2 bonds to P, of 3.03 Å, change by between −0.02 and +0.04 Å.", "The following capture's numbers are only for information, and aren't settled, since the energy of one of its two charges isn't. At a charge of 0 the defect can capture a hole from the valence-band top, which frees 2.60 eV. The atoms then move, by 1.4 amu^½ Å in mass-weighted distance, and give 0.30 eV to phonons, so the emission peaks at 2.30 eV. Of that relaxation, 0.20 eV is the correction for the cell's size, mostly for the ions' polarisation beyond it. The motion and its forces are only those within the cell. By the forces that set off that motion, the phonons' mean energy is 51 meV, and so the Huang–Rhys factor is 5.9. That makes the band 0.29 eV wide at half its height in the cold, and 0.34 eV at 300 K. The two states' parabolas cross 4.4 eV up, which is the classical barrier to capture without light. Any error in HSE06's gap passes into these energies.", "The 4f electrons of Tb are held in the core, so any band edge, level or trapping that they would bring is left out. At a charge of −1 the extra electrons spread widely from each of the search's usual starting structures that settled in PBEsol, whose conduction band lies too low. So four distorted starting structures were relaxed again at a k-point where that band lies 0.11 eV higher. None gave a settled structure with those electrons localised in the gap. A DX centre isn't ruled out.", "At a charge of 0 the electron is loosely trapped. In our tests such ones came out up to 1.1 eV deeper than in HSE06, so that charge's energy and levels aren't settled.", "These numbers aren't settled, and are only for information. With the Fermi level at the valence-band top, the formation energy came out at 1.60 eV at a charge of 0. A localised carrier's energy is from an orbital of the distorted cell without it, and moves with its band edge from r²SCAN to HSE06. Counted from the valence-band top, the runs put the level (+1/0) at 2.60 eV.", "O₂ is taken as no richer than at 1000 K and 1 bar, and all else is at 0 K. With the Fermi level less than 1.00 eV above the valence-band top its energy is below zero, so it would form until it had pushed the Fermi level back.", "Only the nearest neighbours are listed, so longer bonds may be left out. HSE06 often makes so wide a gap too narrow, by a few tenths of an eV or, in the widest, by over 2 eV, so levels may lie further from one edge or both than is given, and one just inside the true gap may be missed. The edges' error also passes into the formation energies of charged states, and of those with a shallow or localised carrier."]}, "run_times": {"this_property": ["Our DFT code, r²SCAN single point (16 atoms, 50 k-points): 11 s on 4 vCPUs (AMD EPYC).", "Our DFT code, HSE06 single point with band energies (16 atoms, 50 k-points, bands at 2 k-points): 55 s on 16 vCPUs (AMD EPYC).", "Our DFT code, r²SCAN single point with band energies (16 atoms, 108 k-points, bands at 4 k-points): 12 s on 4 vCPUs (AMD EPYC).", "Our DFT code, r²SCAN DFPT Γ-point phonons, permittivity and Born charges with their ground state (16 atoms, 75 k-points, further k-points of its own for the field's response): 39 s on 16 vCPUs (AMD EPYC).", "pydefect, finite-size charge corrections, 15 runs: 1 to 4 s each on 4 vCPUs, summing to 39 s.", "Its runs, timed or not, include those on the perfect crystal, and any on an element, but not those behind its hull of competing phases."]}}